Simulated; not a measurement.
{"formula": "MnNi", "space_group": "Pm-3m", "property": "magnetic ground state among collinear orders", "method": {"name": "r²SCAN", "program": "dft", "known_error": "On metals of V to Ni other than oxides and halides in our tests, it told rightly whether a magnet has a net moment or is an antiferromagnet in 82 of 96, made strong magnets' net moments 14% too large on average, and gave moments to 13 of 22 that have no magnetic order. Its competing phases and elements may have used any of our builds. Put on one zero, their energies agreed within 0.13 meV per atom in nine of ten, but about one magnetic run in fifty ended in another state."}, "notes": ["The moments are spins alone, and a site's is that within a sphere whose radius is about 0.4 of its atom's shortest bond.", "Moments that are too large can reverse the polarisation's sign, as they do in iron.", "In our tests r²SCAN made most magnetic metals' net moments too large, a few by over half. A weak moment can be several times too large, and even a large one may not be real.", "r²SCAN's large moments on Mn made several metals' volumes over 5% too large in our tests."], "caution": "Some of these results are doubtful; see the notes after them.", "values": {"magnetic_order": "ferromagnetic", "kind_of_order_is_decided_in_this_method": true, "net_moment_μB_per_formula_unit": 4.8, "magnetisation_T": 2.25, "site_moments_μB": {"Mn": 3.78, "Ni": 1.01}, "spin_polarisation_at_fermi_level_percent": -40, "list_of_orders": [{"order": "parallel spins", "energy_meV_per_magnetic_atom": 0}, {"order": "spins opposed in 1/6 of the Mn–Mn pairs at 2.92 Å, 1/3 at 4.13 Å and all at 5.83 Å", "energy_meV_per_magnetic_atom": 79}, {"order": "spins opposed in 1/6 of the Mn–Mn pairs at 2.92 Å, 1/3 at 4.13 Å and none at 5.83 Å", "energy_meV_per_magnetic_atom": 80}, {"order": "spins opposed in 1/3 of the Mn–Mn pairs at 2.92 Å, half at 4.13 Å and none at 5.83 Å", "energy_meV_per_magnetic_atom": 115}, {"order": "spins opposed in 2/3 of the Mn–Mn pairs at 2.92 Å, 2/3 at 4.13 Å and none at 5.83 Å", "energy_meV_per_magnetic_atom": 140}, {"order": "spins opposed in all of the Mn–Mn pairs at 2.92 Å, none at 4.13 Å and none at 5.83 Å", "energy_meV_per_magnetic_atom": 142}]}, "measured": ["Measured on NiMn (CuAu type, P4/mmm): ordered moment 3.8 μB (for Mn, 0 K).", "Measured on NiMn (L1_0, P4/mmm): ordered moment 3.8 μB (for Mn).", "Measured on MnNi (P4/mmm): ordered moment 4 μB (for Mn, neutron diffraction)."], "structure": {"cell": {"a": 2.921}, "sites": [["Mn", "1a", 0, 0, 0], ["Ni", "1b", 0.5, 0.5, 0.5]], "relaxed_in": "r²SCAN", "starting_structure": "a calculated one from the Alexandria database"}, "ground_state": {"method": "r²SCAN", "program": "dft", "energy_above_hull_meV_per_atom": 0}, "notes_on_the_results": {"notes": ["By their coarse meshes of k-points, the list's energies can be several meV off.", "The polarisation is averaged over about 0.1 eV, and is negative since it favours the minority spin.", "The crystal's relaxation moved far from the starting structure.", "The crystal's relaxation began in space group Pmma with 4 atoms in the primitive cell, and ended within 0.03 Å of the higher symmetry of space group Pm-3m.", "This is the lowest state found from 17 collinear starts. The list's distances and energies, per Mn or Ni atom, are from rougher runs with fewer k-points, on the structure relaxed from parallel spins. One opposed order ends in a cell of another shape, which differs from this one by a strain of up to 20%, and lies 16.7 meV per Mn or Ni atom above this state. That isn't a coupling of the spins. An order that turns over less often, as with two layers up and two down, or unevenly, as with one spin in four, lies closer to parallel spins, at +77 meV per Mn or Ni atom with the full k-points, but isn't counted as the best other state. At least one more order whose period is longer than the shortest in its direction lies closer too, and isn't counted either. The list leaves out further states, from +140 up.", "It isn't a half-metal: the minority spin has a gap of 0.37 eV, but the Fermi level lies 0.25 eV above it."]}}